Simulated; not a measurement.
{"formula": "Ni2ZrSb", "space_group": "P6_3/mmc", "property": "shifts of the vibrations at Γ with pressure", "method": {"name": "harmonic modes at Γ, from force constants by perturbation theory in r²SCAN, in cells with 2% less and more volume, with the shape and atoms relaxed", "program": "The DFT code, with our own scripts for the modes and their slopes", "known_error": "In our only test on a metal, Sb, the slope was nearly twice the measured one, while in 14 insulators without moments, half of 62 measured slopes, all under 10 cm⁻¹ per GPa, were met within 0.4."}, "notes": ["A Grüneisen parameter is −d ln ν/d ln V, and a slope is that times the frequency over the bulk modulus, both at zero pressure and 0 K.", "In our tests, two codes' Grüneisen parameters differed by up to 0.15 for lines above 170 cm⁻¹, and mostly by up to 0.4 for those from 90 to 150, and none under 90 was compared. For a line near 90 cm⁻¹ that pressure softens fast, they were −5.9 and −4.4.", "In our tests on 20 non-magnetic metals in r²SCAN, 1.5 times the k-points along each axis changed the highest line's Grüneisen parameter by 3% or less in 18, and by 10 and 14% in the other two.", "The k-points can move a metal's low modes far: in our tests a denser mesh raised one by half in one metal, and made a large imaginary one real in another.", "The values leave out spin–orbit coupling."], "caution": "Some of these results are doubtful; see the notes after them.", "values": {"highest_mode_slope_cm-1_per_GPa": 3.1, "highest_mode_gruneisen_parameter": 2.07, "least_gruneisen_parameter_of_modes_from_50_cm-1": 1.3, "modes": [{"frequency_cm-1": 95, "symmetry": "E2u", "allowed_in": "neither Raman nor infrared", "gruneisen_parameter": 1.7, "slope_cm-1_per_GPa": 1.1, "kinetic_energy_and_motion": "Sb 53%, Ni 47%"}, {"frequency_cm-1": 113, "symmetry": "B1g", "allowed_in": "neither Raman nor infrared", "gruneisen_parameter": 3.2, "slope_cm-1_per_GPa": 2.3, "kinetic_energy_and_motion": "Ni 90%"}, {"frequency_cm-1": 122, "symmetry": "B2u", "allowed_in": "neither Raman nor infrared", "gruneisen_parameter": 1.4, "slope_cm-1_per_GPa": 1.1, "kinetic_energy_and_motion": "Sb 100%"}, {"frequency_cm-1": 125, "symmetry": "E2g", "allowed_in": "Raman", "gruneisen_parameter": 2.4, "slope_cm-1_per_GPa": 1.9, "kinetic_energy_and_motion": "Zr 61%, Ni 39%"}, {"frequency_cm-1": 134, "symmetry": "A2u", "allowed_in": "infrared", "gruneisen_parameter": 1.3, "slope_cm-1_per_GPa": 1.1, "kinetic_energy_and_motion": "Sb 61%, Ni 33%"}, {"frequency_cm-1": 163, "symmetry": "E1g", "allowed_in": "Raman", "gruneisen_parameter": 2.8, "slope_cm-1_per_GPa": 2.9, "kinetic_energy_and_motion": "Ni 100%; stretches Ni–Sb"}, {"frequency_cm-1": 171, "symmetry": "E1u", "allowed_in": "infrared", "gruneisen_parameter": 2.22, "slope_cm-1_per_GPa": 2.4, "kinetic_energy_and_motion": "Zr 72%, Sb 19%"}, {"frequency_cm-1": 173, "symmetry": "B1g", "allowed_in": "neither Raman nor infrared", "gruneisen_parameter": 2.64, "slope_cm-1_per_GPa": 2.9, "kinetic_energy_and_motion": "Zr 90%"}, {"frequency_cm-1": 187, "symmetry": "A2u", "allowed_in": "infrared", "gruneisen_parameter": 2.79, "slope_cm-1_per_GPa": 3.4, "kinetic_energy_and_motion": "Zr 66%, Ni 32%"}, {"frequency_cm-1": 188, "symmetry": "E2g", "allowed_in": "Raman", "gruneisen_parameter": 2.5, "slope_cm-1_per_GPa": 3.0, "kinetic_energy_and_motion": "Ni 61%, Zr 39%"}, {"frequency_cm-1": 197, "symmetry": "A1g", "allowed_in": "Raman", "gruneisen_parameter": 2.45, "slope_cm-1_per_GPa": 3.1, "kinetic_energy_and_motion": "Ni 100%"}, {"frequency_cm-1": 200, "symmetry": "B2u", "allowed_in": "neither Raman nor infrared", "gruneisen_parameter": 2.26, "slope_cm-1_per_GPa": 2.9, "kinetic_energy_and_motion": "Ni 100%"}, {"frequency_cm-1": 224, "symmetry": "E2u", "allowed_in": "neither Raman nor infrared", "gruneisen_parameter": 2.12, "slope_cm-1_per_GPa": 3.0, "kinetic_energy_and_motion": "Ni 53%, Sb 47%; stretches Ni–Sb"}, {"frequency_cm-1": 230, "symmetry": "E1u", "allowed_in": "infrared", "gruneisen_parameter": 2.07, "slope_cm-1_per_GPa": 3.1, "kinetic_energy_and_motion": "Ni 56%, Sb 44%; stretches Ni–Sb"}], "bulk_modulus_GPa": 156, "percent_change_of_axes_for_1_percent_of_volume": {"a": 0.26, "c": 0.48}}, "structure": {"cell": {"a": 4.195, "c": 8.294}, "sites": [["Ni", "4f", "1/3", "2/3", 0.596], ["Zr", "2c", "1/3", "2/3", 0.25], ["Sb", "2a", 0, 0, 0]], "relaxed_in": "r²SCAN", "starting_structure": "a calculated one from the Open Quantum Materials Database"}, "ground_state": {"method": "r²SCAN", "program": "dft", "energy_above_hull_meV_per_atom": 30, "magnetic_order": "none"}, "notes_on_the_results": {"notes": ["If it's really a metal, free electrons largely hide the infrared lines.", "A separate calculation of its harmonic spectrum, by frozen waves, found no imaginary mode at its own wavevectors."]}, "run_times": {"this_property": ["r²SCAN relaxation in a fixed cell, 5 runs (8 atoms, 864 k-points): from 7 s (1 step) to 13 s (3 steps) on 16 vCPUs (AMD EPYC), summing to 47 s.", "r²SCAN DFPT Γ-point phonons with their ground state, 3 runs (8 atoms, 864 k-points): 5.5 to 6.2 min each on 16 vCPUs (AMD EPYC), summing to 17 min.", "Together these used 4.9 vCPU-hours."]}}